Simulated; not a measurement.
{"formula": "BeGeAsP", "space_group": "I2_12_12_1", "property": "Raman spectrum", "method": {"name": "harmonic modes at Γ, from force constants, Born charges and Raman tensors by perturbation theory in r²SCAN, with Placzek's formula for a powder's areas at 532 nm and 300 K, off resonance", "program": "The DFT code, with our own scripts for the modes, their symmetries and their areas", "known_error": "In our tests on 40 insulators, half of 110 measured Raman lines were met within 1.4%, and nine in ten within 7%; the line of largest area was the one that is measured strongest in 8 of 10 crystals (whose spectra we took from memory), and no efficiency was set against a measured one."}, "notes": ["Strongest means of largest area. Widths aren't calculated, and a narrow line may stand taller.", "Only a few kinds of bond are examined in naming a mode's motion, so it may also stretch others.", "Stability away from Γ wasn't calculated."], "caution": "Some of these results are doubtful; see the notes after them.", "structure": {"cell": {"a": 5.284, "b": 5.297, "c": 10.628}, "sites": [["Be", "4c", 0, 0.25, 0.1184], ["Ge", "4c", 0, 0.25, 0.6221], ["As", "4a", 0.2182, 0, 0.25], ["P", "4b", 0.25, 0.4777, 0]], "relaxed_in": "r²SCAN", "starting_structure": "a calculated one from the Open Quantum Materials Database"}, "values": {"lines_allowed_by_symmetry": 21, "strongest_line_cm-1": 244, "strongest_line_percent_of_area": 23, "strongest_line_efficiency_1e-9_per_cm_per_sr": 4100, "total_efficiency_1e-9_per_cm_per_sr": 18000, "lines": [{"frequency_cm-1": 124, "symmetry": "B2", "area_percent_of_strongest": "<1", "kinetic_energy_and_motion": "Ge 56%, As 25%, P 17%"}, {"frequency_cm-1": 127, "symmetry": "B3", "area_percent_of_strongest": "<1", "kinetic_energy_and_motion": "Ge 58%, As 20%, P 19%"}, {"frequency_cm-1": 157, "symmetry": "B2", "area_percent_of_strongest": 25, "kinetic_energy_and_motion": "As 82%"}, {"frequency_cm-1": 161, "symmetry": "A", "area_percent_of_strongest": 27, "kinetic_energy_and_motion": "As 47%, Ge 45%"}, {"frequency_cm-1": 164, "symmetry": "B1", "area_percent_of_strongest": 28, "kinetic_energy_and_motion": "As 66%, Ge 22%"}, {"frequency_cm-1": 220, "symmetry": "B3", "area_percent_of_strongest": 24, "kinetic_energy_and_motion": "P 68%, Ge 15%"}, {"frequency_cm-1": 244, "symmetry": "A", "area_percent_of_strongest": 100, "kinetic_energy_and_motion": "As 50%, Ge 36%"}, {"frequency_cm-1": 248, "symmetry": "B1", "area_percent_of_strongest": 18, "kinetic_energy_and_motion": "As 60%, Ge 24%"}, {"frequency_cm-1": 279, "symmetry": "B3", "area_percent_of_strongest": "<1", "kinetic_energy_and_motion": "Ge 64%, As 34%"}, {"frequency_cm-1": 285, "symmetry": "B2", "area_percent_of_strongest": 10, "kinetic_energy_and_motion": "Ge 55%, As 45%"}, {"frequency_cm-1": 297, "symmetry": "B1", "area_percent_of_strongest": 8, "kinetic_energy_and_motion": "P 66%, As 28%"}, {"frequency_cm-1": 331, "symmetry": "B2", "area_percent_of_strongest": "<1", "kinetic_energy_and_motion": "P 50%, Ge 39%"}, {"frequency_cm-1": 348, "symmetry": "A", "area_percent_of_strongest": 19, "kinetic_energy_and_motion": "P 78%, Ge 18%"}, {"frequency_cm-1": 365, "symmetry": "B3", "area_percent_of_strongest": 15, "kinetic_energy_and_motion": "P 75%, Ge 24%"}, {"frequency_cm-1": 370, "symmetry": "B1", "area_percent_of_strongest": 27, "kinetic_energy_and_motion": "P 83%"}, {"frequency_cm-1": 498, "symmetry": "B3", "area_percent_of_strongest": 25, "kinetic_energy_and_motion": "Be 96%; stretches Be–As"}, {"frequency_cm-1": 501, "symmetry": "B2", "area_percent_of_strongest": 1, "kinetic_energy_and_motion": "Be 92%; stretches Be–As and Be–P"}, {"frequency_cm-1": 545, "symmetry": "B2", "area_percent_of_strongest": 42, "kinetic_energy_and_motion": "Be 86%; stretches Be–P and Be–As"}, {"frequency_cm-1": 555, "symmetry": "B3", "area_percent_of_strongest": 27, "kinetic_energy_and_motion": "Be 80%, P 19%; stretches Be–P"}, {"frequency_cm-1": 563, "symmetry": "A", "area_percent_of_strongest": 14, "kinetic_energy_and_motion": "Be 94%; stretches Be–As and Be–P"}, {"frequency_cm-1": 569, "symmetry": "B1", "area_percent_of_strongest": 14, "kinetic_energy_and_motion": "Be 81%, P 15%; stretches Be–P and Be–As"}], "optical_modes_by_where_symmetry_allows_them": {"Raman": "4A", "Raman and infrared": "5B1 + 6B2 + 6B3"}, "mean_electronic_permittivity": 10.34}, "ground_state": {"method": "r²SCAN", "program": "dft", "energy_above_hull_meV_per_atom": 8, "magnetic_order": "none"}, "notes_on_the_results": {"notes": ["In the vibration at 244 cm⁻¹, with the largest move of an atom taken as 0.1 Å, the first-order changes of length include +0.03 Å for Be–P (2.19 Å long), +0.07 Å for Be–As (2.25 Å long) and −0.11 Å for Ge–As (2.41 Å long).", "With a least direct gap of only 1.39 eV in r²SCAN, the Raman strengths are rough, and in our test a gap of 1.2 eV gave ZnO the wrong strongest line. They grow fast as a gap narrows, so any error in the gap shows in them, and a laser of 2.33 eV that is near the real gap, or above it, gives other strengths, by resonance.", "Polar modes are given at their transverse frequencies, with only the Raman area that is scattered within about 15 cm⁻¹ of those. Their longitudinal and oblique waves scatter at other frequencies, up to 581 cm⁻¹, and are left out of the lines, the total and the shares.", "The remaining notes are on the crystal's structure and ground state.", "At its size, the gap in r²SCAN is typically 20 to 40% too narrow, by our tests, and can be under half the real one."]}, "run_times": {"this_property": ["r²SCAN DFPT Γ-point phonons, permittivity and Born charges with their ground state (8 atoms, 144 k-points, 9×9×9 k-mesh for the density and further k-points of its own for the field's response): 45 s on 16 vCPUs (AMD EPYC).", "r²SCAN DFPT Raman tensors and χ⁽²⁾ with their ground state (8 atoms, 5×5×5 k-mesh, 10×10×10 k-mesh for the density and further k-points of its own for the field's response): 6.6 min on 16 vCPUs (AMD EPYC).", "Together these used 2.0 vCPU-hours."]}}